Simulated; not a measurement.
{"material": "amorphous Ge₁₅Te₇₅Se₁₀", "family": "selector and phase-change alloys", "design": {"base": "Te", "second": "Ge", "second_percent": 15, "third": "Se", "third_percent": 10, "fourth": null, "fourth_percent": 0}, "nominal_atomic_percent": {"Ge": 15.0, "Se": 10.0, "Te": 75.0}, "method": "One cell of this glass, which learned potentials quenched from the melt and DFT then relaxed. One cell's values scatter about the glass's. The melts were cooled under a load, which was chosen to bring six trial glasses near their measured densities. So fast a quench leaves more disorder than a real glass has, and the composition may really crystallise or unmix. VASP then calculated the cells in r²SCAN+rVV10 at one k-point, without spin. A cell counts as relaxed if no force is over 0.15 eV/Å. A learned potential proposes how the ions follow a strain or a field, and directions in which it slides are pinned. That can leave one cell's modulus a fifth too high. The moduli are Voigt's averages, an upper bound. Neighbours are counted within 0.4 Å of the sum of their covalent radii but not across four-membered rings, and their means are over the atoms. The mean bond length averages each kind of bond's median. The formation energy is from the elements' crystals and molecules, whose runs had their own cutoff and k-meshes, with no correction. The electrons' responses are plain r²SCAN's. The spectrum is of independent electrons on a finer mesh, with the empty bands raised by HSE06's shift. Tauc's line is fitted where α is 100,000 to 400,000 per cm. The index is at 1550 nm, from that spectrum alone. The index leaves out the defects' absorption, below the Tauc gap or under 0.25 eV in r²SCAN. A nearly gapless cell's index can be a fifth from the others'.", "check_against_measurements": {"summary": "Against measurements on chalcogenide films and glasses, this method's mean error, and its root-mean-square error in a change, were: density 3% low and 4% (32 cases, and 1 with no value); Young's modulus 14% low and 20% (32 cases); index 7% high and 11% (18 cases); dielectric constant κ 4% high and 24% (8 cases, and 2 with no value); Tauc gap 22% low and 29% (27 cases). Over amorphous materials of all sorts, they were 1% high and 2% for 50 bond lengths, and 1% high and 13% for 53 coordination numbers. Between like materials the Tauc gap did no better than predicting no change. There were too few cases to judge dielectric constant κ. No formation energy or thermal conductivity was compared.", "properties": {"density": {"bar": "met", "least_change_taken_as_resolved": "10%"}, "Young's modulus": {"bar": "missed, with an error in a change of 20%, against a bar of 13% and 44% for predicting no change", "least_change_taken_as_resolved": "22%"}, "refractive index": {"bar": "missed, with an error in a change of 11%, against a bar of 3.5% and 22% for predicting no change", "least_change_taken_as_resolved": "13%"}, "mean bond length": {"bar": "missed, with an error in a change of 2.7% among films, against a bar of 2% and 22% for predicting no change", "least_change_taken_as_resolved": "4%"}, "mean coordination number": {"bar": "missed, with an error in a change of 13% (15% among films), against a bar of 10% and 69% for predicting no change", "least_change_taken_as_resolved": "17%"}}, "failed": {"Tauc gap, between like materials": "an error in a change of 29%, against a bar of 9% and 24% for predicting no change"}}, "atoms_in_the_cell": {"Ge": 15, "Se": 10, "Te": 75}, "density_g_per_cm3": 5.428, "youngs_modulus_gpa": 18.498, "mean_coordination": 2.46, "mean_bond_length_angstrom": 2.708, "formation_energy_ev_per_atom": 0.065, "refractive_index": 4.357, "tauc_gap_ev": 0.488, "bulk_modulus_gpa": 15.911, "shear_modulus_gpa": 7.081, "hse06_gap_between_levels_at_gamma_ev": 0.342, "failures": ["It gave no response to a field. Its gap in r²SCAN is under 0.25 eV, which is too narrow for a finite field."], "structure_from_the_learned_potential": {"cubic_cell_side_angstrom": 15.104, "positions_angstrom": {"Ge": [[9.078, 0.681, 3.909], [6.633, 2.549, 13.674], [13.826, 13.133, 2.141], [5.826, 1.024, 2.089], [12.566, 14.486, 3.853], [13.496, 13.193, 11.318], [10.711, 10.319, 11.286], [3.71, 12.954, 8.103], [1.055, 12.697, 2.961], [0.006, 9.571, 1.542], [7.777, 12.893, 5.505], [8.795, 0.006, 0.165], [9.294, 11.454, 14.442], [6.007, 10.117, 6.979], [3.99, 9.209, 11.019]], "Se": [[13.092, 10.914, 1.486], [9.296, 13.436, 3.753], [10.501, 13.471, 14.933], [8.458, 1.073, 13.15], [7.496, 11.802, 13.009], [6.753, 1.192, 4.292], [3.473, 0.863, 2.54], [1.468, 10.365, 3.227], [10.311, 8.094, 10.488], [10.994, 10.019, 13.621]], "Te": [[1.172, 6.952, 4.48], [10.291, 7.589, 3.874], [9.021, 12.184, 10.64], [6.414, 4.162, 7.78], [9.377, 8.734, 8.19], [1.714, 9.829, 14.677], [3.921, 11.41, 12.442], [2.612, 5.203, 2.431], [0.275, 1.973, 12.416], [5.842, 14.655, 11.477], [0.865, 4.451, 13.605], [13.642, 5.967, 11.731], [13.772, 3.059, 2.278], [10.413, 4.225, 4.689], [11.398, 4.151, 11.502], [5.261, 13.383, 4.815], [3.355, 3.859, 14.735], [5.676, 2.142, 9.653], [4.065, 10.935, 5.428], [12.927, 10.97, 10.024], [5.913, 11.711, 9.006], [6.53, 5.147, 4.122], [10.049, 1.78, 6.048], [14.308, 1.914, 6.449], [12.001, 9.033, 7.045], [9.432, 2.1, 9.944], [13.628, 3.508, 8.952], [3.009, 13.6, 1.467], [1.142, 13.323, 5.505], [2.794, 9.303, 8.684], [1.241, 11.598, 9.067], [10.049, 1.684, 1.735], [4.237, 1.611, 13.114], [14.551, 7.136, 2.332], [6.104, 6.37, 14.612], [4.017, 5.573, 10.697], [10.597, 12.774, 8.225], [4.688, 7.989, 1.594], [0.188, 7.394, 8.464], [13.536, 12.748, 5.728], [1.395, 0.391, 14.37], [0.189, 9.059, 6.286], [6.534, 3.336, 1.041], [6.895, 8.851, 13.48], [12.152, 0.727, 9.312], [9.711, 5.022, 13.59], [2.81, 7.329, 12.442], [10.117, 7.57, 1.173], [5.443, 7.583, 4.46], [13.117, 4.623, 4.471], [6.493, 8.334, 10.82], [8.418, 14.384, 7.576], [13.422, 7.494, 14.008], [11.591, 14.877, 11.868], [14.554, 12.297, 13.478], [4.059, 3.696, 4.124], [3.33, 13.624, 10.796], [11.919, 9.89, 4.407], [8.509, 10.387, 1.647], [7.107, 4.684, 12.227], [5.74, 7.607, 7.526], [2.065, 1.522, 6.914], [12.863, 5.998, 7.753], [4.976, 0.474, 7.546], [14.878, 0.904, 3.734], [5.749, 10.59, 1.492], [2.609, 4.174, 7.384], [14.87, 14.557, 9.595], [6.516, 14.016, 0.772], [0.066, 9.724, 12.41], [8.997, 4.563, 8.774], [13.867, 14.803, 0.064], [8.154, 10.354, 5.503], [12.008, 5.514, 0.447], [1.671, 4.255, 10.003]]}}, "structure_relaxed_by_dft": {"cubic_cell_side_angstrom": 15.187, "positions_angstrom": {"Ge": [[9.177, 0.752, 3.95], [6.742, 2.497, 13.845], [13.862, 13.206, 2.226], [5.88, 1.011, 2.139], [12.626, 14.575, 3.963], [13.461, 13.315, 11.423], [10.698, 10.443, 11.393], [3.791, 13.025, 8.176], [1.026, 12.766, 2.989], [15.06, 9.55, 1.522], [7.853, 13.028, 5.545], [8.879, 15.157, 0.242], [9.34, 11.512, 14.583], [6.083, 10.152, 6.961], [4.075, 9.215, 11.203]], "Se": [[13.071, 10.962, 1.571], [9.401, 13.578, 3.809], [10.58, 13.527, 15.01], [8.538, 1.016, 13.288], [7.533, 11.853, 13.157], [6.844, 1.215, 4.343], [3.512, 0.851, 2.549], [1.523, 10.422, 3.022], [10.324, 8.21, 10.594], [11.009, 10.046, 13.716]], "Te": [[1.221, 7.077, 4.334], [10.495, 7.72, 3.926], [9.032, 12.418, 10.831], [6.203, 4.206, 7.9], [9.594, 8.799, 8.223], [1.54, 9.88, 14.67], [3.937, 11.453, 12.553], [2.831, 5.095, 2.081], [0.227, 1.985, 12.424], [5.694, 14.777, 11.577], [0.75, 4.527, 13.608], [13.793, 5.876, 11.777], [13.94, 2.855, 2.202], [10.658, 4.33, 4.623], [11.398, 4.133, 11.597], [5.312, 13.474, 4.865], [3.35, 4.014, 14.69], [5.597, 2.101, 9.737], [4.114, 11.003, 5.464], [12.842, 11.139, 10.026], [6.0, 11.752, 9.004], [6.551, 5.238, 4.094], [10.174, 1.96, 6.028], [14.386, 1.918, 6.658], [12.224, 8.942, 7.14], [9.323, 2.279, 10.15], [13.746, 3.412, 9.03], [2.99, 13.705, 1.479], [1.099, 13.212, 5.601], [2.938, 9.346, 8.828], [1.262, 11.54, 9.181], [10.193, 1.671, 1.753], [4.371, 1.405, 13.395], [14.366, 7.162, 2.49], [6.242, 6.284, 14.601], [4.062, 5.799, 10.599], [10.589, 12.909, 8.367], [4.708, 8.083, 1.558], [0.354, 7.255, 8.394], [13.552, 12.845, 5.87], [1.284, 0.41, 14.36], [0.485, 8.973, 6.232], [6.663, 3.321, 1.109], [7.006, 8.855, 13.537], [12.044, 0.732, 9.352], [9.75, 5.162, 13.643], [2.849, 7.355, 12.593], [10.182, 7.705, 1.22], [5.368, 7.667, 4.395], [13.404, 4.529, 4.32], [6.575, 8.376, 10.865], [8.439, 14.571, 7.604], [13.448, 7.629, 13.837], [11.523, 14.991, 11.923], [14.445, 12.314, 13.581], [4.173, 3.754, 4.063], [3.209, 13.605, 10.851], [12.163, 10.022, 4.523], [8.49, 10.497, 1.7], [7.112, 4.631, 12.329], [5.864, 7.652, 7.495], [2.081, 1.452, 6.98], [13.012, 6.029, 7.741], [5.032, 0.344, 7.588], [14.992, 0.787, 3.793], [5.732, 10.685, 1.472], [2.59, 4.114, 7.375], [14.785, 14.739, 9.678], [6.603, 14.048, 0.872], [15.184, 9.837, 12.327], [8.859, 4.618, 8.772], [13.893, 14.875, 0.127], [8.23, 10.478, 5.507], [12.044, 5.679, 0.356], [1.795, 4.271, 10.044]]}}, "run_times": ["melt and quench on a learned NEP in LAMMPS, and an anneal on PET-MAD-S 1.6, 6 runs (100 atoms): 902 to 1,814 s each on 4 vCPUs (AMD EPYC).", "r²SCAN+rVV10 relaxation in VASP, 6 runs (100 atoms): 1,086 to 2,111 s each on 16 vCPUs (AMD EPYC, Intel Xeon).", "a step, with no result, 4 runs: 59 to 139 s each on 16 vCPUs (AMD EPYC, Intel Xeon).", "r²SCAN+rVV10 elastic constants in VASP, 6 runs (100 atoms): 976 to 1,600 s each on 16 vCPUs (AMD EPYC, Intel Xeon).", "HSE06 levels in VASP, 4 runs (100 atoms): 128 to 281 s each on 16 vCPUs (AMD EPYC).", "r²SCAN optical spectrum in VASP, 4 runs (100 atoms): 558 to 994 s each on 16 vCPUs (AMD EPYC, Intel Xeon)."]}